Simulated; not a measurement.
{"formula": "C13H8F2N4S", "space_group": "C2/c", "property": "refractive index and optical absorption", "method": {"name": "r²SCAN+rVV10 by independent particles, moved to HSE06's gap, without excitons, local fields, phonons or spin–orbit coupling", "program": "dft", "known_error": "In our tests on three crystals of molecules or rare-gas atoms the refractive index was 6 to 9% too high, partly because their relaxed cells are denser than the measured ones."}, "notes": ["Local fields, which are strong in a molecule or a molecular ion, would lower the index most along its bonds, and can halve the birefringence.", "The onsets rest on HSE06's gap, which is too narrow in such crystals, and leave out excitons, which lower a real edge and so take back much of that error, or reverse it. In our two tests, that gap lay 0.3 and 0.4 eV above the measured edge of absorption."], "caution": "Some of these results are doubtful; see the notes after them.", "values": {"refractive_index_at_long_wavelengths": 1.86, "electronic_permittivity": 3.48, "refractive_index_at_589_nm": 2.01, "refractive_index_at_589_nm_by_polarisation": {"along c": 1.69, "along b": 2.08, "perpendicular to the bc plane": 2.22}, "birefringence_at_long_wavelengths": 0.36, "birefringence_at_589_nm": 0.532, "abbe_number": null, "onset_of_direct_absorption_at_1_per_μm_eV": 2.23, "onset_above_band_gap_eV": 0.02, "onset_of_direct_absorption_at_10_per_μm_eV": 2.67, "direct_absorption_at_589_nm_per_μm": 0, "efficiency_of_an_ideal_solar_cell_0.5_μm_thick_by_direct_absorption_percent": 13.0}, "structure": {"cell": {"a": 14.465, "b": 12.467, "c": 6.817, "beta": 92.03}, "sites": [["C", "4e", 0, 0.0034, 0.25], ["C", "8f", 0.0703, 0.3295, 0.9284], ["C", "8f", 0.1029, 0.2488, 0.8087], ["C", "8f", 0.13, 0.4133, 0.9711], ["C", "8f", 0.1914, 0.2499, 0.7364], ["C", "8f", 0.2195, 0.4174, 0.9065], ["C", "8f", 0.2497, 0.3348, 0.7877], ["H", "8f", 0.0019, 0.3281, 0.9873], ["H", "8f", 0.1798, 0.1633, 0.2619], ["H", "8f", 0.214, 0.1848, 0.6448], ["H", "8f", 0.2352, 0.0166, 0.052], ["N", "8f", 0.0459, 0.1581, 0.7651], ["N", "8f", 0.0769, 0.0595, 0.775], ["S", "4e", 0, 0.1388, 0.25], ["F", "8f", 0.0983, 0.4941, 0.0808]], "relaxed_in": "r²SCAN+rVV10", "starting_structure": "a measured one from the Crystallography Open Database"}, "ground_state": {"method": "r²SCAN+rVV10", "program": "dft", "energy_above_hull_meV_per_atom": 404, "magnetic_order": "none"}, "notes_on_the_results": {"notes": ["Every transition is moved up by 0.71 eV, which makes the least direct gap 2.22 eV, as in HSE06. That is also its band gap, to within 0.02 eV.", "The transition across r²SCAN+rVV10's least direct gap, at Γ, is weak: its Kane energy 2|p|²/m is 0.08 eV, as a mean over polarisations. The first transition at that point whose mean Kane energy is 1 eV or more lies 2.26 eV higher.", "Some polarisation reaches 1 per μm at 2.22 eV, but from 2.86 to 3.53 eV none does, and only at 3.80 eV do they all. The first polarisation lies at 26° from a and the last at 3° from c, 69° apart. In between, the strongest absorption falls back to 0.00 per μm, at 3.01 eV.", "Up to 9 eV, the mean ε₂, smoothed by 0.1 eV, has 5 peaks, of which the lowest in energy and the most prominent are 0.96 at 2.7 eV, 2.7 at 4.6 eV, 6.2 at 6.0 eV and 2.1 at 6.9 eV.", "The mean index rises by 0.0859 from 656 to 486 nm, for an Abbe number of 11.7, which doesn't count, since the crystal absorbs at or near those wavelengths.", "Sunlight (AM1.5G) offers 10.6 mA/cm² above the band gap of 2.20 eV, of which a film 500 nm thick on a mirror, with no reflection at its front, absorbs 7.5. With only the radiative loss of a perfect absorber with that gap, a film's efficiency would be 13.0%.", "A weaker band lies below the main absorption, and the onset at 1 per μm may be either's.", "The remaining notes are on the crystal's structure and ground state.", "In our tests on crystals of molecules, so narrow a gap in r²SCAN+rVV10 was typically 25 to 40% narrower than HSE06's, which may itself be too narrow."]}, "run_times": {"this_property": ["HSE06 single point with band energies (56 atoms, 24 k-points, bands at 3 k-points): 67 s on 32 vCPUs (Intel Xeon).", "r²SCAN+rVV10 single point with independent-particle optics (56 atoms, 30 k-points, 15-point k-mesh for the optics, 243 bands, k·p interpolation between the k-points): 61 s on 16 vCPUs (Intel Xeon).", "r²SCAN+rVV10 single point with independent-particle optics (56 atoms, 30 k-points, 1 k-point for the optics, 74 empty bands): 55 s on 16 vCPUs (Intel Xeon).", "Together these used 67 vCPU-minutes."]}}